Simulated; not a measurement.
{"formula": "Na2Mg2AsP", "space_group": "P4mm", "property": "band gap", "method": {"name": "HSE06, without phonons or spin–orbit coupling, but for the values that name the coupling", "program": "dft", "known_error": "In our tests on 150 semiconductors to which it gave 1 to 4 eV, HSE06 missed the measured gap by 0.3 eV on average, and was up to about 1 eV too narrow in ionic ones."}, "notes": ["In our tests on 16 gaps under 4 eV, HSE06 with the coupling was 0.2 eV narrower than measured on average, and it can be 1 eV narrower in an ionic crystal."], "values": {"band_gap_eV": 2.06, "gap_type": "direct", "valence_top_at": "Γ", "conduction_bottom_at": "Γ", "least_direct_gap_eV": 2.06, "band_gap_with_spin_orbit_eV": 2.01}, "structure": {"cell": {"a": 4.349, "c": 7.002}, "sites": [["Na", "1a", 0, 0, 0], ["Na", "1b", 0.5, 0.5, 0.2619], ["Mg", "2c", 0.5, 0, 0.6379], ["As", "1a", 0, 0, 0.418], ["P", "1b", 0.5, 0.5, 0.8436]], "relaxed_in": "r²SCAN", "starting_structure": "a calculated one from the Open Quantum Materials Database"}, "ground_state": {"method": "r²SCAN", "program": "dft", "energy_above_hull_meV_per_atom": 5, "band_gap_eV": 1.96, "magnetic_order": "none"}, "notes_on_the_results": {"notes": ["The gap with spin–orbit coupling is HSE06's, less the 0.05 eV that the coupling takes from the gap in r²SCAN on this structure."]}, "run_times": {"this_property": ["HSE06 single point with band energies (6 atoms, 64 k-points, bands at 1 k-point): 10 s on 16 vCPUs (AMD EPYC).", "r²SCAN+SOC single point with band energies (6 atoms, 64 k-points, with a search for the band edges over many further k-points): 14 s on 16 vCPUs (AMD EPYC).", "Together these used 6.4 vCPU-minutes.", "Of these, the runs added for a study of the band edges with spin–orbit coupling (methods run: r²SCAN+SOC) used 3.7 vCPU-minutes.", "A calculation may also rest on runs that weren't added for it."]}}